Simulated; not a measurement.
{"formula": "Ba2ZnN2", "space_group": "I4/mmm", "property": "point defect", "of": {"defect": "interstitial H"}, "method": {"name": "HSE06 supercell at one k-point, with the atoms held where r²SCAN left them after a search in PBEsol, and corrected for its size", "program": "VASP 6.6.1, with our DFT code for the band gap and the permittivities, and pydefect 0.10.1 for the correction", "known_error": "Hydrogen's levels were 0.09 eV from measured ones on average in eight semiconductors."}, "notes": ["Charges from +1 to −1 were calculated, in a supercell of 60 atoms whose images lie 11.8 Å apart. There, at one mean-value k-point, away from Γ, VASP relaxed nine defect structures with PBEsol, and then, with r²SCAN, the best at each charge that the defect held. A relaxation stops, often at its first step in the second functional, once it is predicted to gain under 4 meV more in the first or 8 meV in the second, and that gain is counted. One that runs out of steps may have up to 50 meV left. The size correction (after Kumagai and Oba) uses a static permittivity of 23 to 32 by axis.", "Only its likeliest places were calculated, so a lower one may have been missed. Only the nearest neighbours are listed, so longer bonds may be left out.", "A shallow level's depth isn't the hybrid's own, since the model takes its mass and permittivity from the study in r²SCAN."], "caution": "Some of these results are doubtful; see the notes after them.", "structure": {"cell": {"a": 4.175, "c": 12.904}, "sites": [["Ba", "4e", 0, 0, 0.3444], ["Zn", "2a", 0, 0, 0], ["N", "4e", 0, 0, 0.1409]], "relaxed_in": "r²SCAN", "starting_structure": "a measured one from the Crystallography Open Database"}, "values": {"host_band_gap_eV": 1.28, "stable_charges": [1, 0], "transition_levels": [{"charges": "+1/0", "above_valence_band_eV": 1.26, "below_conduction_band_eV": 0.01, "kind": "shallow donor"}]}, "ground_state": {"method": "r²SCAN", "program": "our DFT code", "energy_above_hull_meV_per_atom": 0, "magnetic_order": "none"}, "notes_on_the_results": {"notes": ["VASP then ran HSE06 on three of the defect's structures and on the perfect cell, with the atoms held. Those are the states that were stable in r²SCAN or might become so, and the hybrid hasn't tested any other charge. The valence-band top is the perfect cell's highest level, moved by r²SCAN's step from its k-point to the true top, and the gap of 1.3 eV is HSE06's by our DFT code.", "As the Fermi level rises through the gap, the defect's charge goes from +1 to 0. (+1/0) is shallow: no deeper state of its electron was found, and a hydrogen-like model with a calculated band mass of 0.68 free-electron masses binds it by roughly 0.012 eV. No negative state was found to be stable in the gap (though the crossing (+1/−1) lies only 0.08 eV inside the conduction band).", "Counting from the valence-band top, the study from r²SCAN's energies, in the same gap, has (+1/0) shallow, about 0.012 eV from the conduction-band bottom by a hydrogen-like model.", "At a charge of +1, it has 1 N at 1.03 Å.", "In HSE06 some of the charge is in a band at a charge of 0, so that state is left out.", "These further numbers aren't settled. A state at a charge of 0 isn't counted, since some of the charge is in a band. If it is counted, then by HSE06's own states, at +1, 0 and −1, (+1/0) lies 0.07 eV inside the conduction band. The energy of so spread an electron depends on the cell. At its one k-point, the perfect crystal's lowest empty level lies 0.29 eV above the conduction-band bottom, and the electron gains up to 0.10 eV by exchange with itself.", "The remaining notes are on the crystal's structure and ground state.", "At its size, the gap in r²SCAN is typically 20 to 40% too narrow, by our tests, and can be under half the real one."]}, "run_times": {"this_property": ["Our DFT code, r²SCAN single point (5 atoms, 100 k-points): 3 s on 4 vCPUs (Intel Xeon 6975P-C).", "Our DFT code, HSE06 single point with band energies (5 atoms, 147 k-points, bands at 1 k-point): 31 s on 16 vCPUs (AMD EPYC).", "Our DFT code, r²SCAN single point with band energies (5 atoms, 147 k-points, bands at 4 k-points): 6 s on 4 vCPUs (AMD EPYC).", "Our DFT code, r²SCAN DFPT Γ-point phonons, permittivity and Born charges with their ground state (5 atoms, 400 k-points, further k-points of its own for the field's response): 21 s on 16 vCPUs (AMD EPYC).", "pydefect, finite-size charge corrections, 11 runs: 2 to 3 s each on 4 vCPUs (AMD EPYC), summing to 30 s.", "Its runs, timed or not, include those on the perfect crystal, and the semilocal search for the defect's structures."]}}